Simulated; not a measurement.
{"formula": "NaLi3CoTeO6", "space_group": "C2", "property": "band gap and magnetic moments under pressure", "method": {"name": "r²SCAN+U (U = 2.3 eV on Co), from cells of slightly less and more volume with the shape and atoms relaxed, at 0 K", "program": "dft", "known_error": "In our tests of r²SCAN on nine mostly stiff crystals without moments, the gap's dE/d ln V was on average 1.0 eV from the measured one and its dE/dP 7 meV per GPa, though a soft crystal's error per GPa can be many times that, and those tests say nothing of a magnet's slopes."}, "notes": ["The slopes leave out spin–orbit coupling, which can change them.", "The remaining notes are on the crystal's structure and ground state.", "In our tests on oxides, the gap in r²SCAN with a U missed measured ones by 0.5 eV on average, and was about as often too wide as too narrow.", "r²SCAN+U can choose the wrong magnetic order, or give one to a crystal that really has none."], "caution": "The crystal's structure or ground state is in some doubt; see the notes after the results.", "values": {"gap_slope_with_pressure_meV_per_GPa": 18.0, "gap_slope_with_log_volume_eV": -1.68, "least_direct_gap_slope_with_log_volume_eV": -1.78, "log_moment_slope_with_log_volume": -0.02, "hydrostatic_bulk_modulus_GPa": 93.3}, "structure": {"cell": {"a": 5.242, "b": 9.128, "c": 5.305, "beta": 110.19}, "sites": [["Na", "2a", 0, 0, 0], ["Li", "2a", 0, 0.3334, 0], ["Li", "2a", 0, 0.6819, 0], ["Li", "2b", 0, 0.8481, 0.5], ["Co", "2b", 0, 0.5187, 0.5], ["Te", "2b", 0, 0.1854, 0.5], ["O", "4c", 0.2202, 0.3352, 0.7312], ["O", "4c", 0.2325, 0.188, 0.2844], ["O", "4c", 0.2382, 0.035, 0.7178]], "relaxed_in": "r²SCAN+U (U = 2.3 eV on Co)", "starting_structure": "a calculated one from the Open Quantum Materials Database"}, "ground_state": {"method": "r²SCAN+U", "program": "dft", "energy_above_hull_meV_per_atom": 7, "band_gap_eV": 2.76, "band_gap_with_spin_orbit_eV": 2.76, "magnetic_order": "antiferromagnetic", "kind_of_order_is_decided_in_this_method": false}, "notes_on_the_results": {"notes": ["With 2% less and more volume (steps of 0.02 in ln V), and the shape and atoms relaxed, in the same magnetic order, the pressure changes by +1.95 and −1.78 GPa, which is a bulk modulus of 93.3 GPa. Each 1% of volume changes a by 0.28%, b by 0.32% and c by 0.39%, and the angles too.", "The r²SCAN+U gap changes by +33 meV when squeezed and by −34 meV when stretched, so dE/d ln V is −1.68 eV and dE/dP is 18.0 meV per GPa.", "The least direct gap changes by +35 meV when squeezed and by −36 meV when stretched, so its dE/d ln V is −1.78 eV and its dE/dP is 19.1 meV per GPa.", "The integral of the spin density's size, which is 0.25 μB per atom, changes by +0.03% when squeezed and by −0.03% when stretched, so d ln m/d ln V is −0.02.", "The remaining notes are on the crystal's structure and ground state.", "The magnetic order is undecided, since the lowest states are too close to rank with confidence.", "The gap depends on the order: in r²SCAN+U and on the same k-points, another state, with a net moment of 3.0 μB per formula unit, has a gap that is 0.11 eV narrower."]}, "run_times": {"this_property": ["r²SCAN+U relaxation in a fixed cell, 7 runs (24 atoms, 144 k-points, spin-polarised): from 35 s (3 steps) to 89 s (5 steps) on 16 vCPUs (Intel Xeon), summing to 6.8 min.", "r²SCAN+U single point with band energies, 3 runs (24 atoms, 144 k-points, bands at 58 k-points, spin-polarised): 18 to 23 s each on 16 vCPUs (AMD EPYC), summing to 62 s.", "Together these used 2.1 vCPU-hours."]}}